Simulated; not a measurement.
{"formula": "Ti2AgAl", "space_group": "P4/mmm", "property": "plasma frequency and Fermi velocity", "method": {"name": "r²SCAN", "program": "The DFT code and BoltzTraP2 26.3.1", "known_error": "In our tests on 28 metals, its plasma frequencies missed the measured ones by 13% in the median and were mostly too high, most of all in the magnets Fe and FeSn, at 1.7 and 2.6 times the measured."}, "notes": ["BoltzTraP2 interpolated the bands from 700 irreducible k-points. The sums over the Fermi surface are at 300 K, without spin–orbit coupling. The plasma frequency is Drude's, unscreened. All electrons are taken to have one mean free path λ, which isn't calculated. Correlations that make electrons heavier are left out.", "These are the figures of the magnetic order that is given, and can change much with that order.", "The remaining notes are on the crystal's structure and ground state.", "r²SCAN can give a metal moments that are too large, or that the real one lacks, and can choose the wrong order."], "caution": "The crystal's structure or ground state is in some doubt; see the notes after the results.", "values": {"plasma_frequency_eV": 4.59, "rms_fermi_velocity_1e5_m_per_s": 4.82, "resistivity_times_mean_free_path_1e-16_ohm_m2": 12.4, "lowest_plasma_frequency_eV": 3.73, "highest_plasma_frequency_eV": 4.97, "resistivity_times_mean_free_path_along_best_axis_1e-16_ohm_m2": 11.0, "resistivity_times_mean_free_path_along_worst_axis_1e-16_ohm_m2": 16.4, "spin_polarisation_of_current_percent": -10}, "structure": {"cell": {"a": 3.948, "c": 4.259}, "sites": [["Ti", "2e", 0, 0.5, 0.5], ["Ag", "1a", 0, 0, 0], ["Al", "1c", 0.5, 0.5, 0]], "relaxed_in": "r²SCAN", "starting_structure": "a calculated one from the Alexandria database"}, "ground_state": {"method": "r²SCAN", "program": "dft", "energy_above_hull_meV_per_atom": 51, "magnetic_order": "ferromagnetic", "kind_of_order_is_decided_in_this_method": false}, "notes_on_the_results": {"notes": ["The plasma frequency is 4.97 eV in the ab plane and 3.73 along c, with a root mean square of 4.59.", "The resistivity times λ is 11.0 × 10⁻¹⁶ Ω m² in the ab plane and 16.4 along c, with a harmonic mean of 12.4.", "The mean plasma frequency is 3.08 eV for the majority spin and 3.41 eV for the minority spin, which add in squares. In these sums the two spins have 0.37 and 0.21 states per eV and atom, with root-mean-square velocities of 4.02 and 6.00 × 10⁵ m/s. With one relaxation time, the current's spin polarisation is 10%, in favour of the minority spin.", "The remaining notes are on the crystal's structure and ground state.", "The magnetic order is undecided, since the lowest states are too close to rank with confidence."]}, "run_times": {"this_property": ["r²SCAN single point with band energies, 5 runs (4 atoms, 3,456 k-points, spin-polarised): from 13 s (bands at 120 k-points) to 27 s (bands at 320 k-points) on 16 vCPUs (Intel Xeon), summing to 92 s.", "BoltzTraP2, band interpolation and Boltzmann transport, 3 runs (4 atoms, 11 bands): from 8 s (120 irreducible k-points) to 9 s (700 irreducible k-points) on 4 vCPUs (AMD EPYC), summing to 26 s.", "Together these used 26 vCPU-minutes."]}}